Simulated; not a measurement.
{"material": "amorphous Hf₅₇Zr₂₇Si₁₆ oxynitride with 18% N", "family": "amorphous high-κ oxides", "design": {"base": "Hf", "second": "Zr", "second_percent": 27, "third": "Si", "third_percent": 16, "fourth": null, "fourth_percent": 0, "nitrogen": 18}, "nominal_atomic_percent": {"Hf": 20.11, "N": 11.65, "O": 53.07, "Si": 5.64, "Zr": 9.52}, "method": "One cell of this glass, which learned potentials quenched from the melt and DFT then relaxed. One cell's values scatter about the glass's. Springs kept the hot anions from pairing. So fast a quench leaves more disorder than a real glass has, and the composition may really crystallise or unmix. VASP then calculated the cells in r²SCAN+rVV10 at one k-point, without spin. A cell counts as relaxed if no force is over 0.15 eV/Å. A learned potential proposes how the ions follow a strain or a field, and directions in which it slides are pinned. That can leave one cell's modulus a fifth too high. The moduli are Voigt's averages, an upper bound. Neighbours are counted within 1.32 times the cation's usual distance to its three nearest anions, and their means are over the cations. The mean bond length averages each kind of bond's median. The formation energy is from the elements' crystals and molecules, whose runs had their own cutoff and k-meshes, with no correction. The electrons' responses are plain r²SCAN's. The spectrum is of independent electrons on a finer mesh, with the empty bands raised by HSE06's shift. Tauc's line is fitted where α is 30,000 to 200,000 per cm, and no gap is given where it ends well below the cells' lowest transitions. The index is at 633 nm, from ε∞ in a finite field, with that spectrum's dispersion.", "check_against_measurements": {"summary": "Against measurements on dense films and bulk glasses of oxides and oxynitrides, this method's mean error, and its root-mean-square error in a change, were: density 1% low and 5% (45 cases); Young's modulus 18% low and 21% (29 cases); index 1% high and 3% (34 cases); dielectric constant κ 3% low and 37% (76 cases); Tauc gap 13% low and 23% (31 cases, and 1 with no value). Over amorphous materials of all sorts, they were 1% high and 2% for 50 bond lengths, and 1% high and 13% for 53 coordination numbers. No formation energy or thermal conductivity was compared.", "properties": {"density": {"bar": "met", "least_change_taken_as_resolved": "12%"}, "Young's modulus": {"bar": "missed, with an error in a change of 21% (23% among films), against a bar of 11% and 64% for predicting no change", "least_change_taken_as_resolved": "26%"}, "refractive index": {"bar": "missed, with an error in a change of 4.1% among films, against a bar of 3.5% and 19% for predicting no change", "least_change_taken_as_resolved": "7%"}, "dielectric constant κ": {"bar": "missed, with an error in a change of 37% (45% among films), against a bar of 15% and 90% for predicting no change", "least_change_taken_as_resolved": "57%"}, "Tauc gap": {"bar": "missed, with an error in a change of 23%, against a bar of 9% and 39% for predicting no change", "least_change_taken_as_resolved": "26%"}, "mean bond length": {"bar": "missed, with an error in a change of 2.7% among films, against a bar of 2% and 22% for predicting no change", "least_change_taken_as_resolved": "4%"}, "mean coordination number": {"bar": "missed, with an error in a change of 13% (15% among films), against a bar of 10% and 69% for predicting no change", "least_change_taken_as_resolved": "17%"}}}, "atoms_in_the_cell": {"Hf": 21, "N": 12, "O": 54, "Si": 6, "Zr": 9}, "density_g_per_cm3": 7.595, "youngs_modulus_gpa": 123.892, "mean_coordination": 5.944, "mean_bond_length_angstrom": 2.082, "formation_energy_ev_per_atom": -3.174, "static_dielectric_constant": 19.98, "refractive_index": 2.186, "tauc_gap_ev": 3.856, "bulk_modulus_gpa": 98.38, "shear_modulus_gpa": 48.016, "electronic_dielectric_constant": 4.582, "hse06_gap_between_levels_at_gamma_ev": 4.07, "failures": [], "structure_from_the_learned_potential": {"cubic_cell_side_angstrom": 10.823, "positions_angstrom": {"Hf": [[6.653, 3.534, 10.171], [1.66, 8.697, 3.009], [4.593, 9.094, 1.958], [0.932, 4.498, 3.601], [9.912, 2.658, 6.369], [2.965, 10.713, 10.465], [9.671, 5.651, 0.701], [9.064, 10.328, 5.907], [5.754, 8.67, 7.684], [5.224, 3.346, 6.196], [6.919, 6.24, 2.525], [1.464, 8.639, 7.289], [6.414, 1.113, 4.055], [5.541, 6.639, 10.314], [10.507, 10.767, 9.518], [4.403, 4.264, 1.94], [0.958, 8.297, 10.739], [3.991, 6.793, 4.788], [5.22, 1.382, 1.25], [6.996, 1.196, 7.99], [9.807, 2.866, 9.594]], "N": [[5.393, 7.866, 5.796], [7.998, 3.013, 8.578], [2.395, 4.832, 7.707], [5.421, 10.562, 8.259], [6.819, 8.145, 9.426], [7.641, 9.278, 6.908], [0.835, 6.218, 0.27], [9.949, 8.867, 10.067], [9.97, 1.722, 0.393], [4.925, 10.328, 0.329], [2.64, 8.954, 1.113], [2.306, 4.145, 1.89]], "O": [[1.511, 10.593, 3.574], [5.198, 10.808, 2.956], [8.526, 3.97, 0.206], [7.887, 6.762, 7.126], [4.847, 2.626, 2.935], [7.795, 9.941, 1.225], [9.433, 8.392, 4.812], [8.63, 6.98, 1.641], [4.382, 6.951, 8.628], [10.377, 9.66, 7.437], [7.778, 10.462, 4.291], [3.626, 5.975, 0.568], [4.706, 5.299, 6.524], [10.332, 4.195, 7.884], [5.523, 2.732, 8.009], [5.455, 1.237, 5.883], [0.834, 3.502, 5.598], [1.06, 0.325, 0.212], [9.265, 3.026, 4.235], [6.577, 1.441, 10.354], [10.574, 5.925, 4.464], [0.782, 3.704, 10.189], [8.284, 1.311, 6.403], [7.12, 8.127, 3.332], [6.669, 3.217, 4.788], [3.018, 1.221, 8.977], [8.348, 0.01, 9.068], [1.583, 9.705, 9.164], [1.817, 6.46, 2.751], [1.106, 8.22, 5.047], [7.2, 1.733, 2.23], [9.481, 6.084, 9.409], [10.661, 0.919, 5.308], [4.992, 5.719, 3.323], [10.769, 8.594, 1.968], [3.627, 8.353, 3.629], [10.505, 1.574, 8.17], [2.798, 10.005, 6.723], [3.124, 1.411, 1.021], [9.801, 0.34, 2.896], [10.608, 7.128, 6.932], [6.551, 5.268, 9.123], [2.648, 4.949, 4.88], [10.432, 4.311, 2.005], [1.562, 7.318, 8.896], [7.876, 4.361, 2.765], [8.547, 4.234, 6.095], [6.193, 5.179, 0.851], [0.703, 2.249, 3.018], [2.877, 7.172, 6.556], [4.868, 3.18, 0.282], [3.287, 2.716, 6.201], [5.744, 7.658, 1.229], [7.475, 5.809, 4.551]], "Si": [[3.588, 6.05, 7.514], [8.008, 4.186, 4.457], [2.266, 4.015, 6.204], [0.303, 0.797, 3.726], [10.614, 7.287, 5.298], [2.148, 5.761, 1.271]], "Zr": [[8.846, 9.196, 2.611], [6.844, 10.067, 10.353], [8.334, 5.042, 7.964], [0.805, 5.437, 8.952], [9.045, 2.538, 2.081], [7.315, 7.724, 5.332], [3.823, 0.726, 7.303], [1.278, 2.348, 0.943], [8.886, 8.227, 8.41]]}}, "structure_relaxed_by_dft": {"cubic_cell_side_angstrom": 10.805, "positions_angstrom": {"Hf": [[6.61, 3.506, 10.107], [1.688, 8.695, 3.01], [4.669, 9.076, 2.01], [0.91, 4.453, 3.595], [9.871, 2.671, 6.358], [2.977, 10.67, 10.476], [9.629, 5.645, 0.706], [9.084, 10.308, 5.887], [5.658, 8.692, 7.668], [5.257, 3.348, 6.229], [6.881, 6.249, 2.496], [1.471, 8.605, 7.307], [6.454, 1.094, 4.098], [5.495, 6.61, 10.278], [10.503, 10.752, 9.5], [4.389, 4.258, 1.939], [0.961, 8.304, 10.754], [3.948, 6.766, 4.764], [5.229, 1.392, 1.293], [6.995, 1.171, 7.912], [9.787, 2.864, 9.559]], "N": [[5.35, 7.817, 5.792], [7.984, 2.993, 8.501], [2.374, 4.808, 7.693], [5.398, 10.588, 8.331], [6.764, 8.152, 9.376], [7.564, 9.323, 6.877], [0.807, 6.211, 0.281], [9.925, 8.854, 10.047], [9.996, 1.718, 0.375], [4.936, 10.326, 0.386], [2.692, 8.915, 1.115], [2.289, 4.139, 1.877]], "O": [[1.55, 10.597, 3.566], [5.208, 0.005, 3.011], [8.502, 3.929, 0.183], [7.903, 6.798, 7.084], [4.827, 2.641, 2.953], [7.783, 9.928, 1.232], [9.414, 8.356, 4.817], [8.627, 6.997, 1.673], [4.349, 6.95, 8.595], [10.363, 9.622, 7.399], [7.782, 10.387, 4.277], [3.611, 5.956, 0.532], [4.677, 5.273, 6.507], [10.297, 4.197, 7.855], [5.504, 2.724, 8.065], [5.539, 1.245, 5.966], [0.841, 3.462, 5.596], [1.058, 0.259, 0.25], [9.276, 3.073, 4.202], [6.616, 1.449, 10.408], [10.557, 5.896, 4.443], [0.781, 3.705, 10.151], [8.274, 1.313, 6.314], [7.009, 8.151, 3.296], [6.661, 3.232, 4.772], [2.923, 1.226, 8.981], [8.333, 10.783, 9.02], [1.57, 9.681, 9.158], [1.846, 6.462, 2.758], [1.107, 8.209, 5.026], [7.205, 1.728, 2.286], [9.437, 6.059, 9.416], [10.651, 0.921, 5.292], [4.976, 5.728, 3.298], [10.786, 8.585, 1.961], [3.643, 8.361, 3.639], [10.456, 1.557, 8.127], [2.932, 9.892, 6.819], [3.124, 1.394, 1.02], [9.799, 0.304, 2.894], [10.641, 7.066, 6.929], [6.519, 5.266, 9.068], [2.643, 4.911, 4.855], [10.41, 4.299, 1.979], [1.604, 7.299, 8.9], [7.85, 4.372, 2.723], [8.519, 4.253, 6.065], [6.183, 5.168, 0.817], [0.686, 2.244, 2.994], [2.835, 7.132, 6.527], [4.856, 3.167, 0.295], [3.321, 2.698, 6.198], [5.754, 7.637, 1.185], [7.481, 5.845, 4.506]], "Si": [[3.553, 6.031, 7.499], [7.995, 4.217, 4.425], [2.275, 3.983, 6.19], [0.315, 0.79, 3.713], [10.609, 7.254, 5.295], [2.136, 5.759, 1.266]], "Zr": [[8.842, 9.154, 2.594], [6.824, 10.072, 10.345], [8.306, 5.069, 7.925], [0.777, 5.45, 8.929], [9.029, 2.555, 2.05], [7.261, 7.772, 5.302], [3.815, 0.754, 7.347], [1.287, 2.336, 0.92], [8.794, 8.27, 8.415]]}}, "run_times": ["melt and quench on the learned potential PET-MAD-S 1.6 (with VASP's single points, to correct its pressure), 6 runs (102 to 105 atoms): 4,093 to 10,891 s each on 4 vCPUs (AMD EPYC, Intel Xeon).", "r²SCAN+rVV10 relaxation in VASP, 6 runs (102 to 105 atoms): 217 to 1,092 s each on 16 vCPUs (AMD EPYC, Intel Xeon).", "r²SCAN response to a field in VASP, 4 runs (102 atoms): 1,118 to 1,822 s each on 16 vCPUs (AMD EPYC).", "r²SCAN+rVV10 force constants in VASP, 4 runs (102 atoms): 279 to 1,154 s each on 16 vCPUs (AMD EPYC).", "r²SCAN+rVV10 elastic constants in VASP, 6 runs (102 to 105 atoms): 766 to 1,476 s each on 16 vCPUs (AMD EPYC, Intel Xeon).", "HSE06 levels in VASP, 4 runs (102 atoms): 190 to 318 s each on 16 vCPUs (AMD EPYC, Intel Xeon).", "r²SCAN optical spectrum in VASP, 4 runs (102 atoms): 424 to 794 s each on 16 vCPUs (AMD EPYC, Intel Xeon)."]}